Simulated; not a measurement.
{"formula": "TeO2", "space_group": "Pbca", "property": "spin–orbit splittings at the band edges", "method": {"name": "r²SCAN with spin–orbit coupling", "program": "dft", "known_error": "In our tests on 11 semiconductors with no atom heavier than tellurium, r²SCAN's split-off energies were typically 5% under the measured ones (in Carrier and Wei, arXiv:cond-mat/0403409), while its gaps are usually too narrow, and its spin splittings have had only one test against measurement (Sakano et al., arXiv:1205.3005)."}, "notes": ["The bands, and so the gap, were made self-consistent with spin–orbit coupling, with no atom moved.", "The crystal has an inversion, which with time reversal keeps every level twofold, so no band's spins are split.", "The remaining notes are on the crystal's structure and ground state.", "A real form can lie above another if it is made at high pressure or temperature. DFT can also misrank two forms, as r²SCAN puts rutile above anatase, and hcp Co above bcc.", "The gap in r²SCAN+rVV10 is typically 20 to 30% too narrow, by our tests."], "structure": {"cell": {"a": 5.358, "b": 5.611, "c": 12.159}, "sites": [["Te", "8c", 0.0205, 0.123, 0.1177], ["O", "8c", 0.139, 0.1697, 0.9715], ["O", "8c", 0.2137, 0.0808, 0.6666]], "relaxed_in": "r²SCAN+rVV10", "starting_structure": "a measured one from the Crystallography Open Database"}, "values": {"r²SCAN_gap_without_the_coupling_eV": 2.59, "r²SCAN_gap_with_the_coupling_eV": 2.51, "valence_top_at": "Γ", "conduction_bottom_at": "Γ", "valence_spin_splitting_meV": 0, "valence_spin_splitting_coefficient_α_eV_Å": 0, "conduction_spin_splitting_meV": 0, "conduction_spin_splitting_coefficient_α_eV_Å": 0}, "measured": ["Measured: optical gap 3.7 eV (optical absorption)."], "ground_state": {"method": "r²SCAN+rVV10", "program": "dft", "energy_above_hull_meV_per_atom": 7, "magnetic_order": "none"}, "notes_on_the_results": {"notes": ["Without the coupling, neither edge is a threefold level that lies clear of the other bands, so no split-off energy is given.", "The remaining notes are on the crystal's structure and ground state.", "The crystal lies 7 meV per atom above another structure of this formula, a measured one (COD 1530871) in space group P4_32_12, whose strongest bonds, judged by their lengths, form a three-dimensional network."]}, "run_times": {"this_property": ["r²SCAN single point, 2 runs (24 atoms): 28 s (24 k-points) and 45 s (100 k-points) on 4 vCPUs (Intel Xeon).", "r²SCAN single point with band energies (24 atoms, 24 k-points, bands at 70 k-points): 21 s on 16 vCPUs (Intel Xeon).", "r²SCAN single point with band energies (24 atoms, 24 k-points, bands at 4 k-points): 10 s on 4 vCPUs (AMD EPYC).", "r²SCAN+SOC single point with band energies (24 atoms, 24 k-points, with a search for the band edges): 5.5 min on 16 vCPUs (AMD EPYC).", "Together these used 99 vCPU-minutes."]}}